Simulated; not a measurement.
{"formula": "NaFeAs", "space_group": "P4/nmm", "property": "altermagnetism and spin splitting", "method": {"name": "r²SCAN", "program": "dft", "known_error": "Its classing of a given order agreed with a second analysis for all 137 antiferromagnets in our tests, so it is as sure as the calculated order and structure."}, "notes": ["In the calculated order, spins are opposed in half of the Fe–Fe pairs at 2.86 Å and in all at 4.04 Å. The real crystal's pattern can be another.", "The remaining notes are on the crystal's structure and ground state.", "In square sheets of Fe in tetrahedra, r²SCAN gives moments that are too large, and often a gap. Real crystals with such sheets are mostly metals, with smaller moments or, as in FeSe and LiFeAs, no magnetic order.", "r²SCAN can choose the wrong magnetic order, or give one to a crystal that really has none."], "caution": "The crystal's structure or ground state is in some doubt; see the notes after the results.", "structure": {"origin_choice": 2, "cell": {"a": 4.044, "c": 6.919}, "sites": [["Na", "2c", 0.25, 0.25, 0.3514], ["Fe", "2a", 0.75, 0.25, 0], ["As", "2c", 0.25, 0.25, 0.7939]], "relaxed_in": "r²SCAN", "starting_structure": "a calculated one from the Materials Project"}, "values": {"is_altermagnet": false, "largest_spin_moment_within_a_sphere_μB": 2.96}, "measured": ["Measured: ordered moment 0.17 μB (for Fe).", "Measured: ordered moment 0.28 μB (powder, for Fe, 23Na NMR lineshape at low temperature).", "Measured: ordered moment 0.1 μB (for Fe, roughly, in the orthorhombic phase that forms on cooling)."], "ground_state": {"method": "r²SCAN", "program": "dft", "energy_above_hull_meV_per_atom": 0, "magnetic_order": "antiferromagnetic"}, "notes_on_the_results": {"notes": ["It isn't an altermagnet, since a translation takes one spin's atoms to the other's, which makes the two spins' bands the same at every k-point. None of the orders that were searched is one.", "The remaining notes are on the crystal's structure and ground state.", "Learned potentials relaxed some other structures of this formula and put them higher, and DFT didn't calculate them, so one may still be lower.", "In its magnetic order, a distortion strains the crystal by up to 1.6%, which is averaged out in the structure that is given."]}}